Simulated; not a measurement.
{"formula": "NbFe6P4", "space_group": "P-6m2", "property": "magnetic moments under pressure", "method": {"name": "r²SCAN, from cells of slightly less and more volume with the shape and atoms relaxed, at 0 K", "program": "dft", "known_error": "In our tests of r²SCAN on three strongly magnetic metals, the net moment's fall with pressure was within 12% of the measured one in two of them, but three times too small in YFe₂, and in 29 crystals whose d ln m/d ln V was 1 or more, another meta-GGA found no magnetic order in half, and typically differed by a factor of two in the rest."}, "notes": ["The remaining notes are on the crystal's structure and ground state.", "r²SCAN puts the magnetic metals Cr, Fe and Co too low in energy beside many of their compounds, so one that has been made can seem unstable, most of all where that element is among its competing phases.", "r²SCAN can give a metal moments that are too large, or that the real one lacks, and can choose the wrong order."], "caution": "The crystal's structure or ground state is in some doubt; see the notes after the results.", "structure": {"cell": {"a": 6.541, "c": 3.483}, "sites": [["Nb", "1a", 0, 0, 0], ["Fe", "3j", 0.5406, 0.4594, 0], ["Fe", "3k", 0.1998, 0.8002, 0.5], ["P", "1c", "1/3", "2/3", 0], ["P", "3k", 0.8187, 0.1813, 0.5]], "relaxed_in": "r²SCAN", "starting_structure": "a guess, made by putting other elements into another crystal's structure, and relaxing or resizing it with learned potentials"}, "values": {"log_moment_slope_with_log_volume": 2.5, "hydrostatic_bulk_modulus_GPa": 160}, "ground_state": {"method": "r²SCAN", "program": "dft", "energy_above_hull_meV_per_atom": 71, "magnetic_order": "antiferromagnetic"}, "notes_on_the_results": {"notes": ["With 2% less and more volume (steps of 0.02 in ln V), and the shape and atoms relaxed, in the same magnetic order, the pressure changes by +3.40 and −3.01 GPa, which is a bulk modulus of 160 GPa. Each 1% of volume changes a by 0.36% and c by 0.28%.", "The integral of the spin density's size, which is 1.09 μB per atom, changes by −4.95% when squeezed and by +5.03% when stretched, so d ln m/d ln V is 2.50.", "The remaining notes are on the crystal's structure and ground state.", "In its magnetic order, a distortion shifts atoms by up to 0.02 Å, which is averaged out in the structure that is given."]}, "run_times": {"this_property": ["r²SCAN relaxation in a fixed cell, 7 runs (22 atoms, 384 k-points, spin-polarised): from 93 s (2 steps) to 3.5 min (5 steps) on 16 vCPUs (AMD EPYC), summing to 17 min."]}}